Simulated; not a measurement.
{"formula": "FeRh2Ir", "space_group": "I-4m2", "property": "Mössbauer parameters", "of": {"nucleus": "193Ir"}, "method": {"name": "r²SCAN", "program": "dft", "known_error": "These runs use the DFT code's usual PAW data, as the ground state did."}, "notes": ["The hyperfine field rests on the calculated magnetic order, leaves out its orbital and dipolar parts, which can be as large, and isn't given as a value. It has hardly been tested at this nucleus, and may be several times off.", "Spin–orbit coupling is left out, which can move the gradients at and beside Ir. In our tests it moved some heavy elements' by next to nothing, and Bi's in Bi₂Se₃ by over half.", "The gradients are those of the magnetic state, whose order, uneven filling of the orbitals or slight distortion can give a site a gradient or an asymmetry that the structure's symmetry forbids.", "A range runs over a site's atoms, which the magnetic state makes differ.", "The remaining notes are on the crystal's structure and ground state.", "r²SCAN puts the magnetic metals Cr, Fe and Co too low in energy beside many of their compounds, so one that has been made can seem unstable, most of all where that element is among its competing phases.", "r²SCAN can give a metal moments that are too large, or that the real one lacks, and can choose the wrong order."], "caution": "The crystal's structure or ground state is in some doubt; see the notes after the results.", "structure": {"cell": {"a": 3.799, "c": 7.507}, "sites": [["Fe", "2a", 0, 0, 0], ["Rh", "2b", 0, 0, 0.5], ["Rh", "2c", 0, 0.5, 0.25], ["Ir", "2d", 0, 0.5, 0.75]], "relaxed_in": "r²SCAN", "starting_structure": "a calculated one from the Alexandria database"}, "values": {"sites": {"Ir": {"isomer_shift_mm_per_s": {"from": 0.66, "to": 0.69}, "quadrupole_splitting_mm_per_s": {"from": 0.36, "to": 0.41}, "Vzz_1e21_V_per_m2": {"from": 2.32, "to": 2.57}, "asymmetry": {"from": 0.11, "to": 0.44}, "contact_hyperfine_field_T": null}}}, "ground_state": {"method": "r²SCAN", "program": "dft", "energy_above_hull_meV_per_atom": 35, "magnetic_order": "antiferromagnetic"}, "notes_on_the_results": {"notes": ["The parameters are for atoms at rest. Velocities are for the γ ray of 73 keV. The splitting has the sign of eQVzz, for the ground level's tabulated quadrupole moment Q of +751 mb (Stone, IAEA, INDC(NDS)-0833, 2021).", "At Ir, a coarser mesh of k-points changes the quadrupole splitting by 0.02 mm/s.", "At Ir the calculation gives a contact hyperfine field of size 30.4 to 61.9 T.", "By Löwdin's projections in the DFT code, Ir's d orbitals hold 7.96 electrons, and dxy + dx²−y² − (dxz + dyz)/2 − dz² is −0.01, with z along the axis of Vzz. These counts move charge from anions to cations, so they compare only between sites with like neighbours, and to about 0.03 electron. A positive imbalance makes Vzz more positive, but uneven p orbitals, which aren't counted, often outweigh it.", "The isomer shift is against Ir metal, from the density at the nucleus by a straight line that is fitted to the measured shifts of 7 sites. So few sites make the known error itself unsure, and five of them are complex ions, which we calculated in salts of our own choice.", "The remaining notes are on the crystal's structure and ground state.", "A non-collinear magnetic order, of which none was calculated, is likely to be lower."]}, "run_times": {"this_property": ["r²SCAN single point with electric field gradients (16 atoms, 960 k-points, spin-polarised): 6.3 min on 16 vCPUs (Intel Xeon).", "r²SCAN single point with electric field gradients on a coarser k-mesh as a check (16 atoms, 432 k-points, spin-polarised): 2.2 min on 16 vCPUs (Intel Xeon).", "r²SCAN single point (16 atoms, 432 k-points, spin-polarised): 93 s on 16 vCPUs (AMD EPYC).", "Together these used 2.7 vCPU-hours."]}}